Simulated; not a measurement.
{"formula": "Ni3VTe2S2", "space_group": "Cmm2", "property": "orbital make-up of the electronic states", "method": {"name": "r²SCAN, with Löwdin's projections of the states", "program": "our DFT code", "known_error": "In our tests on 61 crystals, our DFT code and VASP agreed within 0.05 eV on a centre and 1 point on a share nine times in ten, but another choice of orbitals often changes a share by 10 to 60% of itself, and typically moves a centre by 0.1 eV, or by 0.3 for an early metal's d and 0.7 for a metal's p."}, "notes": ["Our DFT code projects the states on free atoms' orbitals, made orthogonal by Löwdin's method, and our own script averages over energy, so counts and shares are approximate.", "A shell's centre is the mean energy of the middle 80% of its filled states, over all its element's atoms, and its marks are the means around their 10% and 90% points. Its count includes its share of the bonds, so a formally empty shell has one too.", "Energies are from the Fermi level, and states are counted down to −12 eV, or −17 for V 3d, Te 5s, Te 5p and S 3p. A shell may have gaps between its marks, so its centre is a mean and needn't be a level. Weight in a distant band can pull a mark far out, and the centre too.", "Densities of states are of both spins, and are converged to about 5%, except beside narrow peaks and in dips. Those at the Fermi level are averaged over about 0.1 eV, so beside a steep edge they take in its tail.", "The rest of the states lies in shells that aren't named, such as most elements' outer s, or in no orbital, as between the atoms. Most metals' empty p shells aren't projected on, so their neighbours' counts and shares take in part of that weight.", "These states are calculated without spin–orbit coupling, which would split Te 5p.", "The remaining notes are on the crystal's structure and ground state.", "Without a U, r²SCAN can turn an insulating sulfide or selenide with moments into a metal, as r²SCAN did GaV₄S₈ in our tests, though most such metals had no gap in HSE06 either."], "caution": "The crystal's structure or ground state is in some doubt; see the notes after the results.", "structure": {"cell": {"a": 7.646, "b": 7.784, "c": 5.462}, "sites": [["Ni", "2a", 0, 0, 0], ["Ni", "4c", 0.25, 0.25, 0.444], ["V", "2a", 0, 0, 0.4819], ["Te", "4e", 0, 0.2685, 0.7445], ["S", "4d", 0.2317, 0, 0.2456]], "relaxed_in": "r²SCAN", "starting_structure": "a calculated one from the Open Quantum Materials Database"}, "values": {"filled_shells": {"Ni 3d": {"electrons_per_atom": 8.8, "centre_eV": -1.83, "lower_mark_eV": -3.9, "upper_mark_eV": -0.6}, "V 3d": {"electrons_per_atom": 4.1, "centre_eV": -2.34, "lower_mark_eV": -6.0, "upper_mark_eV": -0.5}, "Te 5s": {"electrons_per_atom": 1.8, "centre_eV": -11.78, "lower_mark_eV": -12.2, "upper_mark_eV": -7.8}, "Te 5p": {"electrons_per_atom": 4.3, "centre_eV": -3.46, "lower_mark_eV": -5.4, "upper_mark_eV": -1.0}, "S 3p": {"electrons_per_atom": 4.6, "centre_eV": -4.61, "lower_mark_eV": -5.9, "upper_mark_eV": -1.9}}, "states_at_the_fermi_level_per_eV_per_atom": 0.68, "mean_states_per_eV_per_atom_in_ranges_from_the_fermi_level": {"−1.5 to 0 eV": 1.22, "−0.3 to 0 eV": 0.74, "0 to 0.3 eV": 0.63, "0 to 1.5 eV": 0.41}, "shares_at_the_fermi_level_percent": {"Ni 3d": 52, "Te 5p": 20, "V 3d": 12, "S 3p": 11, "the rest": 4}, "states_at_the_fermi_level_per_eV_per_atom_of_its_element": {"Ni 3d": 0.95, "V 3d": 0.68, "Te 5s": 0.007, "Te 5p": 0.54, "S 3p": 0.29}}, "ground_state": {"method": "r²SCAN", "program": "our DFT code", "energy_above_hull_meV_per_atom": 86, "magnetic_order": "ferromagnetic", "kind_of_order_is_decided_in_this_method": false}, "notes_on_the_results": {"notes": ["Within 1.5 eV of the Fermi level the density of states, per eV and atom and averaged over about 0.1 eV, is highest (2.24) at the lower end of that range. Within 1.5 eV of the Fermi level it is lowest (0.016) at +0.95 eV.", "The remaining notes are on the crystal's structure and ground state.", "The magnetic order is undecided, since the lowest states are too close to rank with confidence. DFT often gives a metal weak moments that the real one lacks, so this one's may not be real."]}, "run_times": {"this_property": ["Our DFT code, r²SCAN single point with density of states (8 atoms, 7×7×7 k-mesh, 12×12×12 k-mesh for the density of states, spin-polarised): 86 s on 16 vCPUs (AMD EPYC)."]}}